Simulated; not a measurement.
{"formula": "BiNiUO6", "space_group": "P-3", "property": "band gap", "method": {"name": "HSE06, without phonons or spin–orbit coupling, but for the values that name the coupling", "program": "dft", "known_error": "In our tests on 44 magnetic insulators of 3d metals, HSE06 missed the measured gap, mostly an edge of absorption, by 0.7 eV on average, and was usually too wide."}, "notes": ["Whether the gap is direct is judged in the zone of the magnetic cell, which is twice as large as the crystal's primitive cell and folds its bands.", "That is with the moments along c, and is only an estimate, since a magnet's band edges may be other states in the two methods.", "The remaining notes are on the crystal's structure and ground state.", "r²SCAN+U can choose the wrong magnetic order, or give one to a crystal that really has none."], "caution": "The crystal's structure or ground state is in some doubt; see the notes after the results.", "structure": {"cell": {"a": 5.322, "c": 9.733}, "sites": [["Bi", "1a", 0, 0, 0], ["Bi", "1b", 0, 0, 0.5], ["Ni", "2d", "1/3", "2/3", 0.2413], ["U", "2d", "1/3", "2/3", 0.7574], ["O", "6g", 0.0012, 0.3608, 0.6437], ["O", "6g", 0.0068, 0.3331, 0.125]], "relaxed_in": "r²SCAN+U (U = 2.4 eV on Ni and 1 eV on uranium)", "starting_structure": "a calculated one from the Alexandria database"}, "values": {"band_gap_eV": 1.38, "gap_type": "indirect", "least_direct_gap_eV": 1.77, "band_gap_with_spin_orbit_eV": 1.37, "sizes_of_the_largest_moments_within_atomic_spheres_μB": {"Ni": 1.68}}, "ground_state": {"method": "r²SCAN+U", "program": "dft", "energy_above_hull_meV_per_atom": 63, "band_gap_eV": 0.69, "band_gap_with_spin_orbit_eV": 0.68, "magnetic_order": "antiferromagnetic"}, "notes_on_the_results": {"notes": ["The gap with spin–orbit coupling is HSE06's, less the 0.01 eV that the coupling takes from the gap in r²SCAN+U on this structure.", "The coupling changes the ground state's gap by at most a third, and on average narrows its direct gaps by under a third of the least one, so the bands are taken not to be inverted by it.", "The remaining notes are on the crystal's structure and ground state.", "The crystal's relaxation began in space group P-31c with 18 atoms in the primitive cell, and didn't keep that symmetry.", "The ground state's band edges weren't searched for again with spin–orbit coupling, so its gap with that may be too wide."]}, "run_times": {"this_property": ["HSE06 single point with band energies (36 atoms, 32 k-points, bands at 1 k-point, spin-polarised): 6.5 min on 32 vCPUs (Intel Xeon)."]}}